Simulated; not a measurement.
{"material": "amorphous Al₀.₉Be₀.₁O₁.₂₄N₀.₁₄ on GaN", "family": "amorphous insulators on GaN and silicon carbide", "design": {"channel": "GaN", "host": "Al", "guest": "Be", "share": 0.1, "nitrogen": 0.1}, "what": "one cell of amorphous Al₀.₉Be₀.₁O₁.₂₄N₀.₁₄", "formula": "Al47Be5N7O65", "method": "Quenched from the melt with the learned potential PET-MAD, which also gave the vibrations, and relaxed with its cell in r²SCAN (our DFT code). The gap with vibrations is from one snapshot, so its difference from the gap at rest is noisy. A gap is at Γ. It passes over one filled level for every 20 anions, and up to as many empty ones that are spread over fewer than ten atoms. The optical permittivity is from r²SCAN in VASP.", "check_against_measurements": {"summary": "Barriers for holes were compared with 18 photoemission values from three groups, mostly of simple oxides on GaN. A change of insulator within one group's values was 0.63 eV off, against 1.03 eV for predicting no change, but among the metal oxides alone it was hardly better than predicting no change. Barriers for electrons failed the same check (1.6 eV off, no better than no change), and oxynitrides, the interface's own dipole and the other properties are unchecked.", "properties": {"barrier for holes": {"bar": "missed, with an error in a change of 0.63 eV, where 0.5 was allowed and predicting no change gives 1.03", "least_change_taken_as_resolved": "0.65 eV"}}, "failed": {"barrier for electrons": "an error in a change of 1.63 eV, against a bar of 0.50 and 1.60 for predicting no change"}}, "known_limit": "Against 12 measured cases on GaN and SiC, ten of this method's conduction edges were within about 0.8 eV, as often high as low. MgO's was about 3 eV too low, and that of an oxide of Al and Ti 1.5 eV too high. So a change in the barrier for electrons between insulators was no better than predicting none.", "caveats": ["By our own rule, a cell is partly crystallised if its cations' strongest Bragg peak is over half a perfect crystal's. Glassy ones have 0.15 to 0.4 of it, and some lie between.", "The hybrid's gaps of these glasses can miss those of real films by about 2 eV either way. Silica's is 9.9 eV against a measured 8.9 (Afanas'ev and Stesmans, 2000), and MgO's barriers on GaN are 2.3 eV for holes and 0.1 for electrons, against a measured 1.2 and 2.8 (Supardan and colleagues, 2019)."], "quench_ps": 14.1, "partly_crystallised": false, "gap_ev": {"r2scan": 4.01, "hse06": 4.951, "dielectric_dependent_pbe0": 6.713, "dielectric_dependent_pbe0_with_vibrations": 6.275}, "cations": {"Al": {"anions_around": 4.319, "median_bond_angstrom": 1.809}, "Be": {"anions_around": 3.8, "median_bond_angstrom": 1.601}}, "largest_force_left_ev_angstrom": 0.026, "structure_from_learned_potential": {"lattice_angstrom": [[11.342, 0.0, 0.0], [0.0, 11.342, 0.0], [0.0, 0.0, 11.342]], "sites_fractional": [["Be", 0.3053, 0.5017, 0.3064], ["O", 0.7176, 0.2229, 0.9656], ["Al", 0.6169, 0.2273, 0.8358], ["O", 0.4476, 0.5868, 0.9603], ["Al", 0.6605, 0.3521, 0.0542], ["O", 0.8509, 0.5332, 0.6652], ["O", 0.3981, 0.8078, 0.0827], ["Al", 0.4237, 0.4362, 0.9028], ["Al", 0.308, 0.0502, 0.3429], ["O", 0.9188, 0.4379, 0.8579], ["O", 0.02, 0.3753, 0.3376], ["O", 0.5563, 0.3565, 0.9299], ["Al", 0.5492, 0.5166, 0.2379], ["Al", 0.9877, 0.8084, 0.4685], ["O", 0.5859, 0.6533, 0.306], ["Al", 0.0938, 0.7267, 0.8603], ["O", 0.2171, 0.4067, 0.2103], ["Be", 0.2976, 0.4835, 0.1164], ["O", 0.8067, 0.5502, 0.4093], ["Al", 0.3328, 0.6822, 0.003], ["O", 0.3012, 0.4115, 0.9967], ["O", 0.0728, 0.9076, 0.558], ["O", 0.7915, 0.3077, 0.2933], ["Al", 0.1459, 0.6831, 0.2154], ["O", 0.3486, 0.2512, 0.581], ["O", 0.463, 0.1611, 0.8235], ["Al", 0.2253, 0.8805, 0.5772], ["O", 0.0142, 0.5861, 0.2127], ["N", 0.7531, 0.28, 0.7472], ["N", 0.6577, 0.7502, 0.0567], ["O", 0.8775, 0.7637, 0.5935], ["Al", 0.0906, 0.9158, 0.2257], ["Al", 0.7094, 0.0659, 0.0016], ["O", 0.1465, 0.3493, 0.8206], ["O", 0.2372, 0.1841, 0.384], ["O", 0.6237, 0.5024, 0.103], ["Al", 0.9124, 0.6252, 0.3228], ["Al", 0.1191, 0.4585, 0.7085], ["O", 0.8283, 0.739, 0.2686], ["O", 0.4022, 0.5106, 0.2065], ["Al", 0.8519, 0.3735, 0.6549], ["O", 0.2222, 0.727, 0.5557], ["Al", 0.8943, 0.8628, 0.7159], ["Be", 0.727, 0.1965, 0.2327], ["O", 0.3081, 0.0223, 0.9894], ["O", 0.0221, 0.841, 0.7956], ["Al", 0.4981, 0.147, 0.1653], ["O", 0.3527, 0.8812, 0.6698], ["Al", 0.9124, 0.5806, 0.7994], ["O", 0.6536, 0.6091, 0.839], ["Al", 0.9212, 0.504, 0.0056], ["O", 0.0012, 0.6461, 0.456], ["Al", 0.9145, 0.2842, 0.3926], ["Al", 0.547, 0.8729, 0.093], ["O", 0.0091, 0.3549, 0.6555], ["O", 0.3404, 0.398, 0.3907], ["O", 0.9448, 0.1865, 0.8308], ["N", 0.9158, 0.6609, 0.9463], ["O", 0.5456, 0.9632, 0.4931], ["Al", 0.8142, 0.1221, 0.7556], ["Al", 0.2445, 0.1256, 0.0945], ["O", 0.1401, 0.2106, 0.0349], ["O", 0.812, 0.397, 0.0354], ["O", 0.6034, 0.8819, 0.2431], ["O", 0.8942, 0.9277, 0.4344], ["Al", 0.3466, 0.4041, 0.5464], ["Al", 0.4841, 0.8565, 0.5748], ["O", 0.7093, 0.0839, 0.3318], ["N", 0.6819, 0.0574, 0.8301], ["O", 0.3856, 0.3872, 0.7635], ["Al", 0.1533, 0.6067, 0.4808], ["Al", 0.9741, 0.0369, 0.5348], ["O", 0.2342, 0.6117, 0.0992], ["Al", 0.6368, 0.9079, 0.7935], ["Al", 0.548, 0.6009, 0.4597], ["Al", 0.8028, 0.7857, 0.9672], ["N", 0.2275, 0.0036, 0.2088], ["O", 0.817, 0.9366, 0.0171], ["O", 0.4267, 0.6761, 0.7351], ["O", 0.4514, 0.5171, 0.5555], ["Be", 0.875, 0.0111, 0.1109], ["O", 0.3547, 0.2151, 0.1661], ["O", 0.0701, 0.5957, 0.7729], ["Al", 0.2735, 0.9012, 0.0861], ["Al", 0.3528, 0.239, 0.7403], ["O", 0.5885, 0.4514, 0.3761], ["Al", 0.3504, 0.6342, 0.6023], ["Al", 0.5863, 0.664, 0.7126], ["O", 0.6558, 0.6209, 0.574], ["O", 0.0734, 0.1456, 0.5878], ["O", 0.8774, 0.0137, 0.6619], ["Al", 0.6831, 0.7473, 0.2273], ["O", 0.9372, 0.1354, 0.4095], ["N", 0.5478, 0.0354, 0.0515], ["O", 0.0488, 0.4291, 0.0542], ["O", 0.2244, 0.154, 0.7302], ["O", 0.4599, 0.0686, 0.2978], ["O", 0.7944, 0.1141, 0.1362], ["O", 0.8182, 0.3403, 0.5073], ["O", 0.2521, 0.7526, 0.8877], ["Al", 0.6032, 0.6122, 0.9848], ["Al", 0.2886, 0.2943, 0.2916], ["Al", 0.075, 0.2228, 0.7364], ["O", 0.2182, 0.6041, 0.338], ["Al", 0.8566, 0.0305, 0.3275], ["O", 0.9568, 0.9851, 0.2113], ["O", 0.1433, 0.8149, 0.1126], ["O", 0.4854, 0.8895, 0.8605], ["O", 0.0836, 0.8014, 0.3276], ["N", 0.2211, 0.5032, 0.5898], ["O", 0.4499, 0.7235, 0.5011], ["O", 0.2757, 0.0015, 0.4892], ["Al", 0.2283, 0.1482, 0.5508], ["Al", 0.8105, 0.6281, 0.5516], ["O", 0.5983, 0.819, 0.675], ["Be", 0.3828, 0.8045, 0.7848], ["Al", 0.1594, 0.3478, 0.9742], ["Al", 0.0663, 0.436, 0.2095], ["Al", 0.7334, 0.4101, 0.3958], ["Al", 0.5861, 0.9931, 0.3544], ["Al", 0.45, 0.0327, 0.9165], ["Al", 0.843, 0.3048, 0.8948], ["O", 0.7748, 0.8299, 0.8168], ["O", 0.6071, 0.2566, 0.1727]]}, "structure_after_r2scan": {"lattice_angstrom": [[10.949, -0.086, 0.373], [-0.086, 11.458, -0.069], [0.373, -0.069, 11.54]], "sites_fractional": [["Be", 0.3012, 0.4976, 0.298], ["O", 0.7121, 0.2265, 0.9616], ["Al", 0.6148, 0.2298, 0.8374], ["O", 0.4588, 0.5925, 0.949], ["Al", 0.6602, 0.3539, 0.0535], ["O", 0.8506, 0.5232, 0.6607], ["O", 0.3925, 0.8107, 0.0801], ["Al", 0.4341, 0.4417, 0.8955], ["Al", 0.2944, 0.0529, 0.344], ["O", 0.9024, 0.445, 0.8557], ["O", 0.0527, 0.3237, 0.3103], ["O", 0.565, 0.3655, 0.9284], ["Al", 0.5574, 0.5165, 0.2355], ["Al", 0.9853, 0.8046, 0.4868], ["O", 0.5871, 0.6529, 0.3038], ["Al", 0.0813, 0.7199, 0.8603], ["O", 0.2166, 0.4165, 0.2018], ["Be", 0.3079, 0.4832, 0.1117], ["O", 0.8161, 0.5567, 0.3985], ["Al", 0.3364, 0.6863, 0.9947], ["O", 0.3091, 0.4109, 0.9922], ["O", 0.0763, 0.9064, 0.5594], ["O", 0.8068, 0.3039, 0.2903], ["Al", 0.1518, 0.6714, 0.2133], ["O", 0.3531, 0.2593, 0.5773], ["O", 0.4587, 0.1654, 0.8279], ["Al", 0.233, 0.8806, 0.5797], ["O", 0.0157, 0.5733, 0.2212], ["N", 0.7558, 0.2726, 0.742], ["N", 0.6533, 0.7549, 0.0546], ["O", 0.878, 0.7589, 0.6115], ["Al", 0.0701, 0.9024, 0.2322], ["Al", 0.7096, 0.0724, 0.0012], ["O", 0.1468, 0.3542, 0.8189], ["O", 0.2216, 0.1791, 0.3985], ["O", 0.634, 0.5089, 0.0955], ["Al", 0.9188, 0.6524, 0.3176], ["Al", 0.1103, 0.4635, 0.7118], ["O", 0.8258, 0.7471, 0.2524], ["O", 0.4096, 0.5089, 0.2024], ["Al", 0.8533, 0.3681, 0.6474], ["O", 0.2285, 0.7295, 0.5518], ["Al", 0.9004, 0.8621, 0.7259], ["Be", 0.7325, 0.1997, 0.2255], ["O", 0.297, 0.0216, 0.9964], ["O", 0.0295, 0.8438, 0.8001], ["Al", 0.4862, 0.1543, 0.1725], ["O", 0.3561, 0.8779, 0.6721], ["Al", 0.8732, 0.5848, 0.8012], ["O", 0.6838, 0.6117, 0.8296], ["Al", 0.9213, 0.5054, 0.999], ["O", 0.9965, 0.6427, 0.4712], ["Al", 0.9221, 0.2699, 0.3875], ["Al", 0.5422, 0.8789, 0.0945], ["O", 0.013, 0.3495, 0.6577], ["O", 0.3128, 0.395, 0.3849], ["O", 0.9452, 0.186, 0.8351], ["N", 0.9137, 0.6635, 0.9495], ["O", 0.5587, 0.9627, 0.4921], ["Al", 0.8154, 0.1202, 0.7596], ["Al", 0.2294, 0.1245, 0.1016], ["O", 0.1356, 0.2164, 0.0387], ["O", 0.8208, 0.3881, 0.0423], ["O", 0.5928, 0.8837, 0.241], ["O", 0.8905, 0.9199, 0.4493], ["Al", 0.3412, 0.4061, 0.5315], ["Al", 0.4989, 0.8567, 0.5787], ["O", 0.7097, 0.0841, 0.3245], ["N", 0.6778, 0.0565, 0.8376], ["O", 0.4046, 0.3891, 0.7606], ["Al", 0.1569, 0.6087, 0.4848], ["Al", 0.9758, 0.0331, 0.5432], ["O", 0.2442, 0.6098, 0.0959], ["Al", 0.6373, 0.9077, 0.7996], ["Al", 0.5616, 0.6035, 0.4553], ["Al", 0.8075, 0.7944, 0.9744], ["N", 0.2096, 0.9991, 0.2173], ["O", 0.8193, 0.9426, 0.0218], ["O", 0.4336, 0.6732, 0.7313], ["O", 0.4517, 0.5167, 0.5373], ["Be", 0.868, 0.0175, 0.1179], ["O", 0.3325, 0.2108, 0.1806], ["O", 0.0527, 0.5985, 0.768], ["Al", 0.2653, 0.9019, 0.0924], ["Al", 0.3608, 0.2461, 0.7349], ["O", 0.6003, 0.4515, 0.3658], ["Al", 0.3565, 0.6337, 0.6003], ["Al", 0.5999, 0.6673, 0.7085], ["O", 0.6668, 0.6197, 0.5698], ["O", 0.0727, 0.1411, 0.5975], ["O", 0.8776, 0.0069, 0.6714], ["Al", 0.6767, 0.7521, 0.2196], ["O", 0.9309, 0.1267, 0.426], ["N", 0.5393, 0.0404, 0.0559], ["O", 0.0529, 0.437, 0.0432], ["O", 0.2293, 0.157, 0.7284], ["O", 0.4531, 0.0716, 0.3019], ["O", 0.7959, 0.127, 0.1226], ["O", 0.8322, 0.3489, 0.497], ["O", 0.2499, 0.7455, 0.884], ["Al", 0.615, 0.6149, 0.9808], ["Al", 0.2315, 0.296, 0.3012], ["Al", 0.0777, 0.2244, 0.7374], ["O", 0.2205, 0.6081, 0.3379], ["Al", 0.8492, 0.0204, 0.3493], ["O", 0.9396, 0.9834, 0.2208], ["O", 0.1366, 0.8058, 0.1219], ["O", 0.4786, 0.8911, 0.8614], ["O", 0.053, 0.7833, 0.3279], ["N", 0.2201, 0.5087, 0.5918], ["O", 0.4661, 0.7261, 0.5061], ["O", 0.2842, 0.002, 0.4924], ["Al", 0.2341, 0.1475, 0.5561], ["Al", 0.8314, 0.6185, 0.5484], ["O", 0.6113, 0.8221, 0.6775], ["Be", 0.3756, 0.8008, 0.7858], ["Al", 0.1651, 0.347, 0.9686], ["Al", 0.0598, 0.4263, 0.195], ["Al", 0.7483, 0.4151, 0.3867], ["Al", 0.5782, 0.9957, 0.351], ["Al", 0.4479, 0.0354, 0.9196], ["Al", 0.8447, 0.3043, 0.8931], ["O", 0.7748, 0.8329, 0.829], ["O", 0.6038, 0.2622, 0.1749]]}, "run_times": ["r²SCAN and HSE06 on the channel's crystal in our DFT code (4 atoms): 11 s on 16 vCPUs (Intel Xeon).", "melt, quench and vibrations of the glass with PET-MAD, 6 runs (124 atoms): 2,206 to 2,318 s each on 4 vCPUs (AMD EPYC).", "r²SCAN relaxation of the glass in our DFT code, 6 runs (124 atoms): 86 to 354 s each on 16 vCPUs (AMD EPYC, Intel Xeon).", "levels of the glass in our DFT code, once with HSE06 and twice with dielectric-dependent PBE0, 6 runs (124 atoms): 117 to 276 s each on 16 vCPUs (AMD EPYC, Intel Xeon).", "melt and quench of the insulator on the channel with PET-MAD, 10 runs (312 atoms): 999 to 1,919 s each on 16 vCPUs (AMD EPYC, Intel Xeon).", "r²SCAN relaxation of the stack in our DFT code, 10 runs (402 atoms): 303 to 909 s each on 16 vCPUs (AMD EPYC, Intel Xeon)."]}